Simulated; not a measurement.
{"formula": "Ba2Pt7Zn12", "space_group": "P-6", "property": "orbital make-up of the electronic states", "method": {"name": "r²SCAN, with Löwdin's projections of the states", "program": "our DFT code", "known_error": "In our tests on 61 crystals, our DFT code and VASP agreed within 0.05 eV on a centre and 1 point on a share nine times in ten, but another choice of orbitals often changes a share by 10 to 60% of itself, and typically moves a centre by 0.1 eV, or by 0.3 for an early metal's d and 0.7 for a metal's p."}, "notes": ["Our DFT code projects the states on free atoms' orbitals, made orthogonal by Löwdin's method, and our own script averages over energy, so counts and shares are approximate.", "A shell's centre is the mean energy of the middle 80% of its filled states, over all its element's atoms, and its marks are the means around their 10% and 90% points. Its count includes its share of the bonds, so a formally empty shell has one too.", "In our tests against measurement (in arXiv:1505.05245 and arXiv:2007.11150), r²SCAN put the d states of Zn and Cd 1.6 to 3.2 eV too high.", "Energies are from the Fermi level, and states are counted down to −12 eV, or −17 for Ba 5p and Zn 3d. A shell may have gaps between its marks, so its centre is a mean and needn't be a level. Weight in a distant band can pull a mark far out, and the centre too.", "Densities of states are of both spins, and are converged to about 5%, except beside narrow peaks and in dips. Those at the Fermi level are averaged over about 0.1 eV, so beside a steep edge they take in its tail.", "The empty d shell of Ba is projected on for the shares, and not for the counts.", "The d shell of Ba is wide enough to take in part of the neighbours' states, so its weight at the Fermi level can be too high.", "These states are calculated without spin–orbit coupling, which would split Ba 5p and Pt 5d."], "caution": "Some of these results are doubtful; see the notes after them.", "values": {"filled_shells": {"Ba 5p": {"electrons_per_atom": 6.0, "centre_eV": -13.18, "lower_mark_eV": -13.3, "upper_mark_eV": -12.2}, "Pt 5d": {"electrons_per_atom": 9.4, "centre_eV": -3.13, "lower_mark_eV": -5.4, "upper_mark_eV": -2.0}, "Zn 3d": {"electrons_per_atom": 10.0, "centre_eV": -7.3, "lower_mark_eV": -7.7, "upper_mark_eV": -6.7}}, "states_at_the_fermi_level_per_eV_per_atom": 0.33, "mean_states_per_eV_per_atom_in_ranges_from_the_fermi_level": {"−1.5 to 0 eV": 0.32, "−0.3 to 0 eV": 0.33, "0 to 0.3 eV": 0.33, "0 to 1.5 eV": 0.33}, "shares_at_the_fermi_level_percent": {"Pt 5d": 17, "Ba 5d": 17, "Zn 3d": 1, "the rest": 64}, "states_at_the_fermi_level_per_eV_per_atom_of_its_element": {"Ba 5d": 0.59, "Pt 5d": 0.17, "Zn 3d": 0.007}}, "structure": {"cell": {"a": 10.023, "c": 4.231}, "sites": [["Ba", "1a", 0, 0, 0], ["Ba", "1d", "1/3", "2/3", 0.5], ["Pt", "1e", "2/3", "1/3", 0], ["Pt", "3j", 0.0156, 0.4451, 0], ["Pt", "3k", 0.2595, 0.2527, 0.5], ["Zn", "3j", 0.1502, 0.7613, 0], ["Zn", "3j", 0.384, 0.2232, 0], ["Zn", "3k", 0.0136, 0.2846, 0.5], ["Zn", "3k", 0.5615, 0.4186, 0.5]], "relaxed_in": "r²SCAN", "starting_structure": "a calculated one from the Alexandria database"}, "ground_state": {"method": "r²SCAN", "program": "our DFT code", "energy_above_hull_meV_per_atom": 34, "magnetic_order": "none"}, "notes_on_the_results": {"notes": ["Within 1.5 eV of the Fermi level the density of states, per eV and atom and averaged over about 0.1 eV, is highest (0.42) at +1.25 eV. Within 1.5 eV of the Fermi level it is lowest (0.24) at −1.25 eV.", "The rest of the states lies in shells that aren't named, such as most elements' outer s, or in no orbital, as between the atoms. At the Fermi level it is so large that the named shells are a poor description. Most metals' empty p shells aren't projected on, so their neighbours' counts and shares take in part of that weight."]}, "run_times": {"this_property": ["Our DFT code, r²SCAN single point with density of states, 2 runs (21 atoms, 144 k-points, 1,024-point k-mesh for the density of states): 2.5 to 3.0 min each on 16 vCPUs (Intel Xeon).", "Of these, the runs added for the analysis of the shells (methods run: r²SCAN) used 48 vCPU-minutes.", "Of these, the runs added for the analysis of the Fermi level (methods run: r²SCAN) used 41 vCPU-minutes.", "A calculation may also rest on runs that weren't added for it."]}}